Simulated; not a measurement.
{"material": "amorphous SiO₂/largely crystalline HfO₂ with an oxide layer of 75% Ca and 25% Sc", "family": "dipole layers between amorphous silica and largely crystalline hafnia", "design": {"dopant": "Ca", "codopant": "Sc", "share": 25}, "added_cations_1e14_per_cm2": {"Ca": 5.44, "Sc": 1.81}, "method": "Learned potentials made this structure. NEP89 quenched the two films, and PET-MAD relaxed them, and then, with every mass set to 25 u, melted the middle of the stack at 5000 K, held it at 3200 K for 4.5 ps, cooled it to 1400 K in 9 ps and then to 100 K, and relaxed it. r²SCAN at 500 eV (PAW, Γ point, dipole correction) then relaxed it for up to 12 steps, towards 0.12 eV/Å. Atoms tagged 0 stayed where the potentials put them, and those tagged 2 moved as one body. The undoped stacks' and crystalline oxides' values were calculated beforehand in the DFT code, with the same PAW files. A threshold shift is the vacuum step of a blank, which is the same stack with a layer of HfO₂, less this stack's.", "check_against_measurements": "This method missed its check: for six elements, differences between mean shifts were 0.32 V off, where 0.25 was allowed and predicting no change gives 0.44. That supports a large change's direction, and not its size. The other quantities are unchecked. No measured shift was compared for Ca. Measured with Sc alone, in other stacks: −0.05 V for a whole film of its oxide, with fixed charge taken out (Adachi et al., ECS Transactions 11(4), 157, 2007).", "limits": "There is no silicon channel, gate metal or fixed charge, and the layer was put at the interface by hand. The potentials have no explicit long-range electrostatics. PET-MAD's energies favour large dipoles more than r²SCAN's do, so it probably exaggerates differences between layers. The slab's free faces can set its gap. The melt's height is fixed by an assumed volume for each oxide, which the added thickness mostly repeats.", "note": "This is one small glass. Its step scatters from glass to glass by 0.6 to 1.2 V, depending on the layer, so only the mean of many is a prediction. A state's shares are as the DFT code divides it among the atoms, and another division would give other shares.", "zero_of_the_shifts": "The blank only adds HfO₂ to HfO₂, which should shift nothing, yet its vacuum step lies 0.26 ± 0.05 V from that of the stack with no layer, for an unknown cause. So the zero of these shifts is unsure by about that much, and those from the blank were mostly more negative than the measured ones.", "threshold_shift_of_all_cells_V": {"mean": -0.64, "standard_error": 0.078, "cells": 128, "mean_from_the_stack_with_no_layer": -0.376}, "r2SCAN": {"vacuum_step_hafnia_less_silica_eV": -1.326, "slab_gap_eV": 4.302, "highest_filled_state_shares": {"O": 0.94, "Si": 0.04, "Hf": 0.0, "Sc": 0.0, "Ca": 0.02}, "lowest_empty_state_shares": {"O": 0.39, "Si": 0.0, "Hf": 0.6, "Sc": 0.0, "Ca": 0.0}, "threshold_shift_V": -0.056, "largest_force_left_eV_per_angstrom": 0.103, "dopants": {"Ca": {"effective_coordination_number": 4.56, "oxygen_bond_angstrom": 2.343, "share_of_its_oxygens_on_Si": 0.37, "share_of_its_oxygens_on_Hf": 0.81}, "Sc": {"effective_coordination_number": 4.61, "oxygen_bond_angstrom": 2.063, "share_of_its_oxygens_on_Si": 0.33, "share_of_its_oxygens_on_Hf": 0.67}}, "Si_O_Si_bridges": 43, "oxygens_on_one_Si": 10, "O_O_bonds": 0}, "structure_from_the_learned_potentials": {"cell_angstrom": [10.5, 10.5, 29.0], "elements": "O O O O O O O O Si O Si O O O Si O Si O O Si O Si O O Si Si Si O O O Si O O O Si O Si O O O Si O O O O O O O O Si Si Si Si O Si O O O O Si O O Si O Si O Si O O O Si Si Hf O O Hf Hf O O O O Hf O O O O O Hf O Hf O O O O Hf O O Hf O Hf O Hf O O O O O O Hf O O O O Hf Hf Hf O Hf O O Hf O O O Hf O Hf O O O Hf Hf O O Hf O Hf O O O Hf O Hf O O Sc O Ca O O Ca O O Ca Ca O Ca Ca O Sc O", "tags": "00101010110110110010100000011110010101010110100010100010111100111010101121212222121221211112112121121212221122221211212211212212212211211112121111111111111111111", "positions_angstrom": [[5.346, 7.885, 5.683], [6.791, 5.822, 6.084], [8.7, 10.029, 10.323], [0.037, 2.566, 6.899], [6.222, 6.378, 11.947], [3.437, 4.273, 8.318], [8.791, 5.443, 12.29], [1.665, 0.792, 5.93], [3.398, 9.217, 12.374], [7.501, 4.277, 15.219], [1.586, 2.216, 6.693], [7.326, 4.811, 10.192], [10.284, 8.216, 11.144], [2.336, 8.826, 7.429], [8.311, 0.94, 9.608], [1.53, 3.419, 9.862], [7.77, 0.373, 6.531], [4.191, 5.452, 6.059], [7.297, 1.767, 10.482], [1.474, 7.513, 7.906], [3.226, 9.882, 13.812], [8.383, 5.905, 6.353], [7.542, 0.557, 8.127], [5.347, 9.317, 7.879], [9.937, 8.491, 6.143], [5.214, 8.133, 8.994], [2.143, 9.734, 6.068], [1.536, 1.376, 11.333], [4.912, 8.508, 12.547], [4.248, 7.686, 10.255], [9.324, 9.417, 11.675], [5.153, 6.782, 8.078], [8.458, 3.424, 8.218], [3.867, 1.858, 12.772], [2.932, 2.97, 9.133], [3.593, 10.315, 11.184], [5.375, 6.476, 6.481], [6.86, 8.151, 14.965], [8.534, 5.994, 7.978], [2.266, 8.113, 12.04], [9.028, 3.075, 6.72], [9.774, 2.215, 15.565], [9.885, 5.074, 9.894], [8.937, 9.77, 6.232], [0.847, 5.978, 11.86], [9.098, 7.178, 5.606], [3.725, 9.862, 5.627], [1.899, 6.135, 7.126], [9.856, 1.694, 9.712], [8.52, 4.809, 9.088], [5.573, 7.693, 11.297], [2.922, 4.879, 6.887], [5.168, 9.394, 6.25], [10.449, 7.977, 7.597], [8.082, 8.77, 14.168], [0.84, 8.941, 5.364], [6.483, 8.297, 10.066], [10.109, 10.383, 12.691], [8.079, 8.707, 12.526], [0.483, 2.405, 10.625], [6.382, 10.398, 5.818], [2.355, 1.893, 8.079], [1.162, 7.423, 11.069], [3.87, 2.263, 10.238], [6.22, 3.872, 14.351], [8.192, 1.866, 6.023], [3.143, 1.362, 11.426], [2.261, 3.598, 6.095], [1.609, 7.265, 9.517], [8.988, 4.465, 5.868], [10.137, 4.956, 11.479], [7.253, 5.149, 11.779], [3.874, 2.431, 23.211], [2.206, 9.536, 18.038], [2.585, 4.184, 23.581], [9.154, 8.268, 16.893], [1.208, 4.183, 22.111], [0.086, 9.434, 21.815], [7.866, 5.927, 21.621], [7.86, 9.428, 21.62], [4.024, 1.513, 18.853], [3.87, 9.431, 23.212], [3.355, 7.069, 15.991], [5.339, 5.932, 21.813], [5.025, 7.682, 23.632], [3.852, 3.911, 19.702], [2.612, 9.432, 21.629], [3.648, 5.014, 15.993], [10.342, 4.577, 16.472], [3.735, 1.326, 14.809], [1.16, 2.075, 17.829], [7.83, 7.68, 23.573], [1.484, 0.704, 20.046], [9.77, 8.927, 18.821], [1.208, 7.684, 22.113], [7.098, 2.381, 17.684], [2.58, 0.682, 23.583], [7.885, 9.552, 19.489], [6.663, 7.99, 19.974], [3.876, 5.931, 23.209], [1.951, 4.593, 14.933], [6.459, 4.183, 22.106], [6.699, 0.695, 19.965], [10.271, 7.684, 23.636], [5.026, 4.182, 23.634], [2.582, 7.684, 23.584], [4.982, 4.873, 14.533], [1.217, 6.879, 19.388], [9.119, 9.431, 23.204], [2.616, 5.935, 21.628], [0.088, 2.434, 21.815], [5.335, 9.434, 21.816], [1.257, 4.227, 19.949], [9.121, 2.433, 23.205], [5.249, 3.093, 18.451], [1.226, 2.989, 15.975], [5.022, 0.683, 23.636], [2.338, 2.439, 19.476], [7.829, 0.684, 23.569], [10.269, 0.683, 23.633], [2.266, 7.64, 17.585], [3.429, 2.868, 16.233], [7.832, 4.185, 23.582], [6.656, 3.941, 12.705], [6.452, 0.684, 22.104], [7.863, 2.441, 21.621], [0.439, 0.066, 18.325], [0.091, 5.935, 21.82], [10.273, 4.181, 23.635], [7.498, 9.314, 17.541], [1.206, 0.683, 22.111], [9.12, 5.931, 23.207], [5.135, 4.804, 17.469], [1.664, 1.398, 14.839], [6.455, 7.683, 22.103], [8.739, 6.508, 17.924], [2.934, 5.667, 19.612], [10.304, 10.019, 16.478], [9.17, 3.899, 18.695], [2.614, 2.43, 21.629], [10.494, 5.5, 18.298], [5.336, 2.434, 21.816], [8.098, 2.443, 19.539], [6.524, 3.882, 19.861], [5.808, 2.287, 14.552], [10.226, 0.453, 14.613], [9.408, 7.993, 14.799], [6.73, 6.072, 18.891], [3.821, 7.335, 18.958], [10.37, 3.385, 11.81], [0.324, 6.147, 14.738], [8.215, 10.363, 14.585], [4.723, 0.065, 15.895], [6.151, 1.727, 12.198], [6.83, 0.554, 16.183], [0.468, 7.146, 16.826], [4.746, 8.505, 14.985], [3.92, 9.752, 19.597], [2.233, 5.257, 17.695], [8.639, 3.499, 16.566], [9.235, 0.861, 19.221]]}, "structure_after_r2SCAN": {"cell_angstrom": [10.5, 10.5, 29.0], "elements": "O O O O O O O O Si O Si O O O Si O Si O O Si O Si O O Si Si Si O O O Si O O O Si O Si O O O Si O O O O O O O O Si Si Si Si O Si O O O O Si O O Si O Si O Si O O O Si Si Hf O O Hf Hf O O O O Hf O O O O O Hf O Hf O O O O Hf O O Hf O Hf O Hf O O O O O O Hf O O O O Hf Hf Hf O Hf O O Hf O O O Hf O Hf O O O Hf Hf O O Hf O Hf O O O Hf O Hf O O Sc O Ca O O Ca O O Ca Ca O Ca Ca O Sc O", "tags": "00101010110110110010100000011110010101010110100010100010111100111010101121212222121221211112112121121212221122221211212211212212212211211112121111111111111111111", "positions_angstrom": [[5.346, 7.885, 5.683], [6.791, 5.822, 6.084], [8.841, 9.875, 10.037], [0.037, 2.566, 6.899], [6.255, 6.401, 11.946], [3.437, 4.273, 8.318], [8.782, 5.37, 12.304], [1.665, 0.792, 5.93], [3.368, 9.194, 12.335], [7.155, 4.594, 15.102], [1.586, 2.216, 6.693], [7.324, 4.802, 10.184], [10.236, 8.083, 11.206], [2.336, 8.826, 7.429], [8.349, 0.86, 9.586], [1.527, 3.4, 9.87], [7.77, 0.373, 6.531], [4.191, 5.452, 6.059], [7.362, 1.542, 10.604], [1.474, 7.513, 7.906], [3.133, 9.897, 13.748], [8.383, 5.905, 6.353], [7.542, 0.557, 8.127], [5.347, 9.317, 7.879], [9.937, 8.491, 6.143], [5.214, 8.133, 8.994], [2.143, 9.734, 6.068], [1.587, 1.362, 11.337], [4.9, 8.517, 12.554], [4.262, 7.664, 10.262], [9.264, 9.348, 11.488], [5.153, 6.782, 8.078], [8.458, 3.424, 8.218], [3.933, 1.785, 12.725], [2.932, 2.97, 9.133], [3.575, 10.254, 11.117], [5.375, 6.476, 6.481], [6.914, 8.271, 14.908], [8.534, 5.994, 7.978], [2.249, 8.068, 12.022], [9.028, 3.075, 6.72], [9.437, 2.382, 15.2], [9.883, 5.044, 9.898], [8.937, 9.77, 6.232], [0.847, 5.908, 11.848], [9.098, 7.178, 5.606], [3.725, 9.862, 5.627], [1.899, 6.135, 7.126], [9.868, 1.665, 9.708], [8.52, 4.809, 9.088], [5.592, 7.714, 11.299], [2.922, 4.879, 6.887], [5.168, 9.394, 6.25], [10.449, 7.977, 7.597], [7.922, 8.988, 13.878], [0.84, 8.941, 5.364], [6.48, 8.317, 10.05], [9.938, 10.418, 12.474], [7.91, 8.729, 12.266], [0.506, 2.353, 10.624], [6.382, 10.398, 5.818], [2.355, 1.893, 8.079], [1.151, 7.358, 11.066], [3.888, 2.24, 10.191], [5.937, 4.028, 14.226], [8.192, 1.866, 6.023], [3.207, 1.319, 11.367], [2.261, 3.598, 6.095], [1.594, 7.252, 9.514], [8.988, 4.465, 5.868], [10.133, 4.887, 11.476], [7.226, 5.127, 11.768], [3.384, 2.576, 22.921], [1.713, 9.695, 17.69], [2.095, 4.329, 23.291], [8.66, 8.383, 16.589], [0.718, 4.327, 21.822], [-0.404, 9.578, 21.525], [7.376, 6.071, 21.331], [7.371, 9.572, 21.33], [3.548, 1.652, 18.582], [3.381, 9.576, 22.922], [3.008, 7.235, 15.709], [4.849, 6.076, 21.524], [4.535, 7.826, 23.342], [3.391, 4.061, 19.356], [2.122, 9.576, 21.339], [3.288, 5.187, 15.718], [10.011, 4.698, 16.233], [3.507, 1.392, 14.708], [0.703, 2.22, 17.553], [7.34, 7.824, 23.283], [1.008, 0.848, 19.761], [9.289, 9.051, 18.534], [0.718, 7.828, 21.823], [6.692, 2.565, 17.411], [2.09, 0.826, 23.293], [7.417, 9.679, 19.224], [6.21, 8.098, 19.706], [3.386, 6.076, 22.919], [1.606, 4.696, 14.674], [5.97, 4.327, 21.816], [6.229, 0.834, 19.676], [9.781, 7.828, 23.346], [4.537, 4.326, 23.344], [2.092, 7.829, 23.295], [4.644, 4.979, 14.27], [0.79, 7.046, 19.106], [8.629, 9.576, 22.914], [2.126, 6.08, 21.338], [-0.401, 2.578, 21.525], [4.845, 9.578, 21.526], [0.811, 4.4, 19.643], [8.631, 2.577, 22.915], [4.767, 3.232, 18.094], [0.878, 3.098, 15.706], [4.532, 0.827, 23.346], [1.88, 2.586, 19.198], [7.339, 0.828, 23.279], [9.779, 0.827, 23.343], [1.838, 7.79, 17.278], [3.12, 3.022, 16.082], [7.342, 4.329, 23.292], [6.542, 3.929, 12.638], [5.962, 0.828, 21.814], [7.373, 2.585, 21.331], [-0.053, 0.2, 18.077], [-0.398, 6.079, 21.53], [9.784, 4.325, 23.345], [6.996, 9.413, 17.301], [0.716, 0.827, 21.821], [8.631, 6.075, 22.917], [4.736, 5.011, 17.204], [1.403, 1.43, 14.679], [5.965, 7.828, 21.813], [8.326, 6.632, 17.629], [2.516, 5.846, 19.332], [9.642, 10.305, 16.262], [8.728, 4.061, 18.446], [2.124, 2.574, 21.339], [10.094, 5.642, 18.042], [4.846, 2.578, 21.526], [7.624, 2.593, 19.267], [6.036, 3.995, 19.575], [5.607, 2.461, 14.584], [9.964, 0.561, 14.38], [9.344, 8.427, 14.49], [6.395, 6.148, 18.686], [3.363, 7.538, 18.68], [10.358, 3.32, 11.806], [0.015, 6.316, 14.474], [7.748, 10.627, 14.066], [4.55, 0.205, 15.812], [6.448, 1.526, 12.487], [6.672, 0.741, 16.008], [0.028, 7.31, 16.542], [4.673, 8.604, 15.029], [3.446, 9.916, 19.298], [1.846, 5.47, 17.402], [8.305, 3.655, 16.325], [8.758, 1.0, 18.965]]}, "run_times": ["melt and quench of 2 cells with the learned potential PET-MAD, 64 runs (161 atoms): 2,062 to 7,058 s each on 4 vCPUs (AMD EPYC, Intel Xeon).", "r²SCAN relaxation, 128 runs (161 atoms): 92 to 856 s each on 16 vCPUs (AMD EPYC, Intel Xeon).", "HSE06 single point, 4 runs (161 atoms): 427 to 442 s each on 16 vCPUs (AMD EPYC)."]}